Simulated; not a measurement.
{"formula": "CaHgF6", "space_group": "R-3", "property": "relaxed structure and formation energy", "method": {"name": "r²SCAN", "program": "our DFT code", "known_error": "On oxides and halides in our tests, it missed measured formation enthalpies by 0.07 eV per atom and volumes by 1% on average. Its competing phases and elements may have used any of our builds. Put on one zero, their energies agreed within 0.13 meV per atom in nine of ten, but about one magnetic run in fifty ended in another state."}, "notes": ["A learned potential took the relaxation's first steps, and DFT finished it. No distortion of lower symmetry was looked for, except any that an order of spins or orbitals brings, so the crystal may be unstable against one.", "The values with spin–orbit coupling rest on a further run, with no atom moved and the spins started along c. All the others leave it out. In our tests on six compounds, our DFT code and VASP differed by 0.01 eV per atom on average in the coupling's effect on the formation energy.", "The hull is built from a list of measured and predicted phases of these elements, in the same method. Most of those were relaxed by a learned potential and then loosely by DFT, which in a few left the potential's cell as it was.", "The formation energy is relative to fcc Ca, solid Hg and F₂ molecules.", "Our list of phases has no other structure of this formula, so none was compared.", "The gap of a halide in r²SCAN is typically 25 to 35% too narrow, by our tests.", "r²SCAN can choose the wrong magnetic order, or give one to a crystal that really has none."], "caution": "Some of these results are doubtful; see the notes after them.", "structure": {"cell": {"a": 5.257, "c": 15.483}, "sites": [["Ca", "3a", 0, 0, 0], ["Hg", "3b", 0, 0, 0.5], ["F", "18f", 0.0064, 0.3189, 0.42]], "relaxed_in": "r²SCAN", "before_relaxation": {"source": "a calculated one from the Alexandria database", "space_group": "R-3", "cell": {"a": 5.401, "c": 15.656}, "sites": [["Ca", "3a", 0, 0, 0], ["Hg", "3b", 0, 0, 0.5], ["F", "18f", 0.0006, 0.315, 0.4191]]}}, "values": {"formation_energy_eV_per_atom": -2.158, "energy_above_hull_meV_per_atom": 101, "cohesive_energy_eV_per_atom": 3.14, "band_gap_eV": 1.1, "gap_is_direct": false, "least_direct_gap_eV": 1.78, "density_g_per_cm3": 4.77, "volume_Å3_per_atom": 15.44, "magnetic_order": "ferromagnetic", "kind_of_order_is_decided_in_this_method": false, "net_moment_μB_per_formula_unit": 2.0, "formation_energy_with_spin_orbit_eV_per_atom": -2.173, "band_gap_with_spin_orbit_eV": 1.05, "dimensions_of_bonding": 3, "is_polar": false, "nearest_neighbours_Å": {"Hg–F": 2.07, "Ca–F": 2.27}, "neighbours": {"Ca": "6 F at 2.27 Å [CaF₆ octahedron]", "Hg": "6 F at 2.07 Å [HgF₆ octahedron]", "F": "1 Hg at 2.07 Å and 1 Ca at 2.27 Å"}, "shortest_distances_of_other_pairs_Å": {"Ca–Hg": 3.98}, "lowest_mixture_of_other_formulas": [{"formula": "HgF4", "space_group": "P2_1/c", "share_of_atoms": 0.625, "formation_energy_eV_per_atom": -1.067, "structure_is_from": "our own calculations"}, {"formula": "CaF2", "space_group": "Fm-3m", "share_of_atoms": 0.375, "formation_energy_eV_per_atom": -4.245, "structure_is_from": "the Materials Project"}], "energy_above_that_mixture_meV_per_atom": 101}, "notes_on_the_results": {"notes": ["Another state ties with parallel spins, which are shown by convention.", "Through its 6 F, Ca shares corners with 6 Hg. Through its 6 F, Hg shares corners with 6 Ca.", "The magnetic order is undecided, since the lowest states are too close to rank with confidence.", "The gap depends on the order: in r²SCAN and on the same k-points, another state, with opposed spins and no net moment, has a gap that is 0.17 eV wider.", "The band gap runs from the top of the valence bands at the zone-boundary point k = (0.5, 0, 0.5) in the majority spin to the bottom of the conduction bands at the zone-boundary point k = (0, 0.5, 1) in the other. The least direct gap within one spin lies at the zone-boundary point k = (0, 0.5, 1). Here k is in the reciprocal axes of the conventional cell."]}, "run_times": {"relaxation_and_ground_state": ["The learned potential PET-MAD, first guess at the structure, which DFT may not use (8 atoms): 17 s on 4 vCPUs (Intel Xeon).", "Our DFT code, r²SCAN single point, 8 runs: from 7 s (8 atoms, 4×4×4 k-mesh, light settings) to 23 s (8 atoms, 7×7×7 k-mesh, spin-polarised) on 4 vCPUs (Intel Xeon), summing to 2.1 min.", "Our DFT code, r²SCAN single point (16 atoms, 200 k-points, spin-polarised): 28 s on 16 vCPUs (Intel Xeon).", "Our DFT code, r²SCAN relaxation (8 atoms, 81 k-points, spin-polarised, 6 steps): 19 s on 4 vCPUs (Intel Xeon).", "Our DFT code, r²SCAN single point with band energies, 2 runs (8 atoms, 400 k-points, spin-polarised): 9 s (bands at 29 k-points) and 13 s (bands at 90 k-points) on 16 vCPUs (Intel Xeon).", "Our DFT code, r²SCAN single point with band energies (8 atoms, 4×4×4 k-mesh, bands at 13 k-points, spin-polarised): 11 s on 4 vCPUs (Intel Xeon).", "Our DFT code, r²SCAN+SOC single point with band energies (8 atoms, 4×4×4 k-mesh, bands at 13 k-points): 25 s on 4 vCPUs (Intel Xeon).", "Together these used 27 vCPU-minutes."]}}